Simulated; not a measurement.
{"formula": "La3WN5", "space_group": "I4/mcm", "property": "Seebeck coefficient against doping and temperature", "of": {"carriers": "electrons"}, "method": {"name": "Boltzmann equation at a constant relaxation time, on HSE06's bands with spin–orbit coupling, as our own script fitted them to its levels and r²SCAN's", "program": "The DFT code and BoltzTraP2 26.3.1", "known_error": "In our only tests with gaps over 1 eV in r²SCAN, on three oxides and TiCoSb, whose gaps reach 2.2 eV, it fell short of all 14 measured coefficients, typically by a third."}, "notes": ["BoltzTraP2 interpolated the bands from 243 k-points that symmetry leaves distinct, and misses further points near the edges by about 1 meV.", "Each mass is that of one parabolic band with as many electrons and the same conductivity or Seebeck coefficient.", "The values without an axis are for grains of all orientations side by side.", "While one sign of carrier conducts, the coefficient depends on how the relaxation time changes with energy, and not on its length. The second set of values has scattering in proportion to the density of states, which in doped crystals missed measurements by more, nearly always falling short, and sometimes had the wrong sign.", "The highest power factor is sought among the dopings of 10¹⁷ to 10²¹ per cm³ that give the coefficient the carriers' own sign, and leave the Fermi level within 0.5 eV of the gap.", "Doping only moves the Fermi level in the static crystal's bands, which is crude at 10²¹ per cm³. Phonon drag and polarons are left out, and whether the crystal can be so doped or so heated isn't calculated."], "caution": "The crystal's structure or ground state is in some doubt; see the notes after the results.", "values": {"net_doping_per_cm3": [1e+18, 1e+19, 1e+20, 1e+21], "seebeck_coefficient_microvolt_per_K": {"300 K": [-632, -435, -246, -91], "600 K": [-723, -524, -328, -140], "900 K": [-756, -560, -362, -165]}, "seebeck_coefficient_with_scattering_by_density_of_states_microvolt_per_K": {"300 K": [-549, -353, -176, -73], "600 K": [-676, -478, -286, -130], "900 K": [-740, -543, -348, -170]}, "seebeck_coefficient_by_axis_microvolt_per_K": {"a": {"300 K": [-628, -430, -241, -88], "600 K": [-719, -520, -324, -138], "900 K": [-754, -558, -360, -164]}, "c": {"300 K": [-645, -448, -258, -98], "600 K": [-732, -533, -336, -144], "900 K": [-762, -564, -366, -166]}}, "conductivity_over_relaxation_time_1e18_per_ohm_m_s": {"300 K": [0.022, 0.22, 2.1, 19], "600 K": [0.019, 0.19, 1.9, 18], "900 K": [0.018, 0.18, 1.8, 17]}, "conductivity_over_relaxation_time_by_axis_1e18_per_ohm_m_s": {"a": {"300 K": [0.023, 0.23, 2.3, 19], "600 K": [0.02, 0.2, 2.0, 18], "900 K": [0.019, 0.19, 1.8, 17]}, "c": {"300 K": [0.018, 0.18, 1.8, 18], "600 K": [0.018, 0.18, 1.8, 18], "900 K": [0.017, 0.17, 1.7, 17]}}, "undoped_seebeck_coefficient_microvolt_per_K": {"900 K": 239}, "undoped_seebeck_coefficient_with_scattering_by_density_of_states_microvolt_per_K": {"900 K": 167}, "undoped_seebeck_coefficient_by_axis_microvolt_per_K": {"a": {"900 K": 371}, "c": {"900 K": -327}}, "undoped_conductivity_over_relaxation_time_1e18_per_ohm_m_s": {"900 K": 0.0012}, "undoped_conductivity_over_relaxation_time_by_axis_1e18_per_ohm_m_s": {"a": {"900 K": 0.0014}, "c": {"900 K": 0.00066}}, "undoped_carriers_of_each_sign_per_cm3": {"900 K": 2.5e+16}, "fermi_level_above_the_conduction_band_bottom_eV": {"300 K": [-0.12, -0.06, 0.01, 0.11], "600 K": [-0.3, -0.18, -0.06, 0.09], "900 K": [-0.5, -0.32, -0.14, 0.07]}, "conductivity_mass_in_electron_masses": {"300 K": [1.3, 1.3, 1.3, 1.5], "600 K": [1.4, 1.4, 1.5, 1.5], "900 K": [1.6, 1.6, 1.6, 1.6]}, "seebeck_mass_in_electron_masses": {"300 K": [2.9, 3.0, 3.0, 3.2], "600 K": [3.0, 3.0, 2.9, 2.8], "900 K": [2.6, 2.6, 2.6, 2.3]}, "highest_power_factor_over_relaxation_time_1e10_W_per_m_K2_s": {"300 K": 17, "600 K": 37, "900 K": 47}, "doping_at_that_power_factor_per_cm3": {"300 K": 5e+20, "600 K": 7e+20, "900 K": 8e+20}, "seebeck_coefficient_at_that_power_factor_microvolt_per_K": {"300 K": -130, "600 K": -167, "900 K": -181}, "gap_of_these_bands_eV": 1.57}, "structure": {"cell": {"a": 6.953, "c": 11.781}, "sites": [["La", "4a", 0, 0, 0.25], ["La", "8h", 0.1793, 0.6793, 0], ["W", "4b", 0, 0.5, 0.25], ["N", "4c", 0, 0, 0], ["N", "16l", 0.1493, 0.6493, 0.3462]], "relaxed_in": "r²SCAN", "starting_structure": "a calculated one from the Open Quantum Materials Database"}, "ground_state": {"method": "r²SCAN", "program": "dft", "energy_above_hull_meV_per_atom": 26, "magnetic_order": "none"}, "notes_on_the_results": {"notes": ["The bands are r²SCAN's, corrected by a fit to HSE06's own levels at 35 k-points. Near the edges the fit misses a point that is left out of it by about 5 meV, on average.", "The bands have a gap of 1.57 eV, against a gap of 1.04 eV in r²SCAN with spin–orbit coupling. HSE06 places f bands only roughly, so these results would be unreliable if the narrow f bands of La lay near a band edge, which this calculation doesn't tell.", "Within 0.3 eV of their bottom, the conduction bands have minima at a point near k = (0, 0, 0.6) (2 valleys) and at the zone-boundary point k = (0.5, 0.5, 0) (2 valleys, 0.02 eV higher). Here k is in the reciprocal axes of the conventional cell. Valleys with a barrier of under 15 meV between them count as one.", "The undoped values hang on the gap, and the coefficient above all on the assumption that electrons and holes have the same relaxation time. At 900 K they hold only for a perfect crystal, since a real one's defects can outnumber so few carriers. At 300 and 600 K the gap is too wide for the sums to give them.", "The remaining notes are on the crystal's structure and ground state.", "The crystal lies 26 meV per atom above another structure of this formula, one from our own calculations in space group P6_3mc.", "At its size, the gap in r²SCAN is typically 20 to 40% too narrow, by our tests, and can be under half the real one."]}, "run_times": {"this_property": ["r²SCAN+SOC single point with band energies, 7 runs (18 atoms, 32 k-points): from 10 s (bands at 5 k-points) to 47 s (bands at 54 k-points) on 16 vCPUs (AMD EPYC), summing to 3.3 min.", "Gaussian-process model of a hybrid's correction to the bands, 3 runs: 1 to 2 s each on 4 vCPUs (AMD EPYC), summing to 5 s.", "HSE06+SOC single point with band energies, 2 runs (18 atoms, 16 k-points, light settings): 2.2 min (bands at 18 k-points) and 2.4 min (bands at 12 k-points) on 16 vCPUs (AMD EPYC).", "BoltzTraP2, band interpolation and Boltzmann transport (18 atoms, 8 bands, 243 irreducible k-points): 4 s on 4 vCPUs (AMD EPYC).", "BoltzTraP2, band interpolation and search for valleys (18 atoms, 8 bands, 243 irreducible k-points): 2 s on 4 vCPUs (AMD EPYC).", "Together these used 2.1 vCPU-hours."]}}